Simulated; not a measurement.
{"material": "amorphous SiO₂/largely crystalline HfO₂ with an oxide layer of 50% Dy and 50% Ra", "family": "dipole layers between amorphous silica and largely crystalline hafnia", "design": {"dopant": "Dy", "codopant": "Ra", "share": 50}, "added_cations_1e14_per_cm2": {"Dy": 3.63, "Ra": 3.63}, "method": "Learned potentials made this structure. NEP89 quenched the two films, and PET-MAD relaxed them, and then, with every mass set to 25 u, melted the middle of the stack at 5000 K, held it at 3200 K for 4.5 ps, cooled it to 1400 K in 9 ps and then to 100 K, and relaxed it. r²SCAN in our DFT code at 500 eV (PAW, Γ point, dipole correction) then relaxed it for up to 12 steps, towards 0.12 eV/Å. Atoms tagged 0 stayed where the potentials put them, and those tagged 2 moved as one body. The undoped stacks' and crystalline oxides' values were calculated beforehand in our DFT code, with the same PAW files. A threshold shift is the vacuum step of a blank, which is the same stack with a layer of HfO₂, less this stack's. The learned potential is poor for open 4f shells, so it melted Y in place of Dy, and only the DFT relaxation tells the two apart. There Dy is trivalent, with its 4f electrons held in the core, so their levels are left out of the gap.", "check_against_measurements": "This method missed its check: for six elements, differences between mean shifts were 0.32 V off, where 0.25 was allowed and predicting no change gives 0.44. That supports a large change's direction, and not its size. The other quantities are unchecked. Measured with Dy alone, in other stacks: about −0.25 V from a 1 nm cap, of which an unknown share reached the interface (Van Elshocht et al., Journal of Vacuum Science and Technology B 27, 209, 2009). No measured shift was compared for Ra.", "limits": "There is no silicon channel, gate metal or fixed charge, and the layer was put at the interface by hand. The potentials have no explicit long-range electrostatics. PET-MAD's energies favour large dipoles more than r²SCAN's do, so it probably exaggerates differences between layers. The slab's free faces can set its gap. The melt's height is fixed by an assumed volume for each oxide, which the added thickness mostly repeats.", "note": "This is one small glass. Its step scatters from glass to glass by 0.6 to 1.2 V, depending on the layer, so only the mean of many is a prediction. A state's shares are as our DFT code divides it among the atoms, and another division would give other shares.", "caution": "Some of these results are doubtful; see the notes after them.", "zero_of_the_shifts": "The blank only adds HfO₂ to HfO₂, which should shift nothing, yet its vacuum step lies 0.26 ± 0.05 V from that of the stack with no layer, for an unknown cause. So the zero of these shifts is unsure by about that much, and those from the blank were mostly more negative than the measured ones.", "threshold_shift_of_all_cells_V": {"mean": -0.805, "standard_error": 0.084, "cells": 126, "mean_from_the_stack_with_no_layer": -0.534}, "r2SCAN": {"vacuum_step_hafnia_less_silica_eV": -0.153, "slab_gap_eV": 4.054, "highest_filled_state_shares": {"Si": 0.0, "O": 0.9, "Hf": 0.04, "Dy": 0.0, "Ra": 0.06}, "lowest_empty_state_shares": {"Si": 0.16, "O": 0.64, "Hf": 0.01, "Dy": 0.13, "Ra": 0.06}, "threshold_shift_V": -1.452, "largest_force_left_eV_per_angstrom": 0.09, "dopants": {"Dy": {"effective_coordination_number": 5.29, "oxygen_bond_angstrom": 2.244, "share_of_its_oxygens_on_Si": 0.79, "share_of_its_oxygens_on_Hf": 0.21}, "Ra": {"effective_coordination_number": 6.1, "oxygen_bond_angstrom": 2.789, "share_of_its_oxygens_on_Si": 0.23, "share_of_its_oxygens_on_Hf": 0.82}}, "Si_O_Si_bridges": 42, "oxygens_on_one_Si": 12, "O_O_bonds": 0}, "structure_from_the_learned_potentials": {"cell_angstrom": [10.5, 10.5, 30.0], "elements": "Si Si O O Si O O Si O Si Si Si O O O O Si Si O O O O Si O O O O O Si O Si O O O O O Si O Si O Si O O O O O O O O O Si O Si Si Si Si O Si O O O O O Si Si O O O O O O Si O Hf O Hf O O O O O O O O O Hf O Hf Hf O O O O O O Hf Hf O Hf Hf O O O O O O Hf Hf O Hf Hf Hf O O Hf O Hf O O Hf O Hf O O Hf Hf O Hf O O O O O O Hf O O O O Hf O Hf O O O Dy O Dy O Ra Ra O Dy Dy O Ra O O O O Ra O", "tags": "011000010001101000101101010110100101011010111000000101110001111011010101222121111121211212211212111121122221112122212222222212112221112211221111111111111111111111", "positions_angstrom": [[4.136, 7.156, 6.48], [8.579, 0.497, 12.012], [7.85, 4.452, 11.215], [8.192, 3.64, 8.798], [0.783, 10.255, 6.132], [3.46, 0.611, 9.164], [5.888, 6.121, 8.698], [2.412, 7.085, 10.937], [10.328, 5.417, 8.077], [1.398, 2.364, 6.625], [1.23, 7.497, 6.051], [10.125, 4.769, 14.078], [7.33, 9.988, 11.718], [1.045, 3.868, 6.201], [3.428, 2.717, 10.646], [9.166, 0.664, 8.997], [3.33, 0.616, 7.556], [4.938, 7.411, 9.095], [4.662, 4.714, 11.238], [4.761, 0.127, 7.017], [4.108, 4.633, 13.988], [8.855, 3.719, 13.674], [5.347, 4.935, 7.676], [3.133, 0.414, 11.819], [4.253, 4.158, 8.586], [8.624, 0.85, 13.567], [7.31, 9.97, 7.233], [1.535, 8.425, 11.262], [6.366, 9.446, 12.914], [4.71, 5.647, 6.361], [7.683, 3.118, 10.28], [0.608, 2.029, 8.006], [0.932, 1.259, 5.496], [0.832, 9.985, 9.356], [3.703, 7.352, 8.039], [1.477, 6.255, 9.881], [5.804, 9.42, 7.301], [6.085, 2.804, 10.067], [8.198, 4.933, 12.702], [8.168, 1.87, 6.851], [0.257, 0.996, 9.214], [9.794, 10.191, 6.728], [6.113, 2.874, 14.524], [3.646, 2.16, 13.658], [7.043, 2.431, 17.08], [0.265, 6.257, 5.608], [1.03, 7.616, 7.68], [5.348, 8.243, 6.233], [2.071, 10.156, 7.15], [5.714, 8.797, 8.805], [7.937, 3.423, 7.225], [1.16, 1.664, 10.445], [8.584, 0.428, 7.475], [2.76, 1.227, 10.485], [4.689, 3.629, 10.076], [0.21, 9.052, 10.541], [6.418, 3.913, 7.048], [10.377, 4.962, 6.514], [2.784, 7.264, 5.623], [4.02, 7.305, 10.465], [8.401, 1.893, 11.084], [6.982, 5.581, 13.514], [9.604, 5.818, 12.866], [0.256, 6.779, 8.845], [3.833, 0.53, 13.293], [9.866, 10.052, 11.497], [2.973, 2.084, 6.927], [9.894, 7.81, 9.779], [0.846, 8.879, 5.281], [2.659, 6.25, 12.304], [8.918, 4.305, 6.27], [4.554, 3.195, 14.643], [3.55, 0.373, 24.655], [10.17, 7.371, 23.192], [6.036, 2.122, 22.892], [0.636, 7.469, 19.088], [6.034, 5.621, 22.899], [4.406, 7.373, 20.823], [10.043, 7.382, 21.068], [7.553, 4.176, 20.133], [5.429, 8.288, 12.427], [5.455, 0.334, 13.255], [0.784, 9.12, 22.899], [9.396, 8.582, 18.83], [0.782, 5.622, 22.905], [3.668, 9.608, 16.294], [9.872, 2.618, 18.997], [2.257, 2.122, 24.284], [3.657, 9.196, 20.361], [8.798, 3.87, 24.66], [8.759, 2.127, 22.696], [9.681, 5.269, 15.541], [7.433, 7.169, 20.517], [3.512, 2.128, 22.7], [5.082, 0.487, 16.391], [10.169, 3.871, 23.189], [6.28, 3.674, 18.66], [7.01, 5.101, 17.375], [0.78, 4.051, 19.356], [8.699, 2.295, 20.564], [6.034, 9.12, 22.896], [1.816, 8.92, 19.835], [9.991, 3.945, 21.122], [3.51, 9.119, 22.703], [3.548, 3.871, 24.658], [8.756, 5.62, 22.703], [2.256, 5.62, 24.288], [3.628, 2.195, 20.605], [0.897, 7.763, 17.154], [8.456, 8.958, 20.563], [2.256, 9.12, 24.287], [3.032, 2.049, 17.513], [8.798, 0.374, 24.65], [8.797, 7.371, 24.662], [7.505, 9.12, 24.284], [7.649, 10.24, 17.0], [10.173, 0.372, 23.183], [6.357, 3.87, 24.709], [3.507, 5.62, 22.702], [7.507, 2.122, 24.28], [3.547, 7.37, 24.657], [4.922, 0.372, 23.185], [6.359, 0.373, 24.71], [1.107, 3.87, 24.716], [3.647, 5.437, 20.476], [7.505, 5.62, 24.287], [4.147, 7.723, 16.281], [8.739, 5.72, 20.625], [1.11, 0.372, 24.71], [1.107, 7.373, 24.719], [6.357, 7.372, 24.712], [9.452, 0.378, 20.871], [2.2, 0.424, 16.769], [9.997, 5.633, 19.002], [4.919, 3.871, 23.184], [8.759, 9.117, 22.701], [4.836, 3.811, 21.073], [2.066, 5.962, 19.285], [0.785, 2.123, 22.896], [4.92, 7.369, 23.186], [4.482, 0.402, 21.075], [6.252, 0.473, 18.257], [2.255, 1.499, 19.362], [4.753, 5.104, 18.845], [7.076, 9.15, 14.339], [2.644, 4.061, 12.431], [1.685, 3.515, 17.631], [5.025, 6.288, 12.681], [6.88, 9.643, 19.62], [6.012, 7.354, 18.171], [9.108, 7.972, 15.842], [3.244, 10.008, 14.349], [7.632, 4.034, 15.711], [6.986, 0.766, 15.136], [1.094, 4.216, 13.903], [2.452, 5.762, 16.266], [2.306, 3.829, 20.669], [4.702, 2.191, 18.735], [3.975, 3.216, 16.129], [4.407, 9.631, 18.511], [10.456, 0.357, 18.099], [7.064, 1.795, 19.588]]}, "structure_after_r2SCAN": {"cell_angstrom": [10.5, 10.5, 30.0], "elements": "Si Si O O Si O O Si O Si Si Si O O O O Si Si O O O O Si O O O O O Si O Si O O O O O Si O Si O Si O O O O O O O O O Si O Si Si Si Si O Si O O O O O Si Si O O O O O O Si O Hf O Hf O O O O O O O O O Hf O Hf Hf O O O O O O Hf Hf O Hf Hf O O O O O O Hf Hf O Hf Hf Hf O O Hf O Hf O O Hf O Hf O O Hf Hf O Hf O O O O O O Hf O O O O Hf O Hf O O O Dy O Dy O Ra Ra O Dy Dy O Ra O O O O Ra O", "tags": "011000010001101000101101010110100101011010111000000101110001111011010101222121111121211212211212111121122221112122212222222212112221112211221111111111111111111111", "positions_angstrom": [[4.136, 7.156, 6.48], [8.59, 0.572, 11.996], [7.829, 4.528, 11.174], [8.192, 3.64, 8.798], [0.783, 10.255, 6.132], [3.46, 0.611, 9.164], [5.888, 6.121, 8.698], [2.398, 7.117, 10.926], [10.328, 5.417, 8.077], [1.398, 2.364, 6.625], [1.23, 7.497, 6.051], [10.085, 4.873, 14.023], [7.323, 10.108, 11.656], [1.045, 3.868, 6.201], [3.414, 2.762, 10.62], [9.166, 0.664, 8.997], [3.33, 0.616, 7.556], [4.938, 7.411, 9.095], [4.658, 4.783, 11.225], [4.761, 0.127, 7.017], [4.055, 4.724, 13.95], [8.817, 3.823, 13.625], [5.347, 4.935, 7.676], [3.105, 0.464, 11.796], [4.253, 4.158, 8.586], [8.652, 0.949, 13.532], [7.31, 9.97, 7.233], [1.509, 8.446, 11.242], [6.347, 9.55, 12.841], [4.71, 5.647, 6.361], [7.679, 3.17, 10.289], [0.608, 2.029, 8.006], [0.932, 1.259, 5.496], [0.816, 9.988, 9.33], [3.703, 7.352, 8.039], [1.481, 6.268, 9.864], [5.804, 9.42, 7.301], [6.082, 2.84, 10.079], [8.161, 5.031, 12.663], [8.168, 1.87, 6.851], [0.25, 1.004, 9.222], [9.794, 10.191, 6.728], [6.084, 2.999, 14.45], [3.622, 2.249, 13.626], [6.936, 2.596, 16.991], [0.265, 6.257, 5.608], [1.03, 7.616, 7.68], [5.348, 8.243, 6.233], [2.071, 10.156, 7.15], [5.714, 8.797, 8.805], [7.937, 3.423, 7.225], [1.156, 1.68, 10.426], [8.584, 0.428, 7.475], [2.758, 1.269, 10.471], [4.69, 3.671, 10.098], [0.187, 9.07, 10.523], [6.418, 3.913, 7.048], [10.377, 4.962, 6.514], [2.784, 7.264, 5.623], [3.995, 7.342, 10.442], [8.447, 1.964, 11.048], [6.935, 5.674, 13.459], [9.557, 5.925, 12.809], [0.256, 6.779, 8.845], [3.8, 0.614, 13.27], [9.858, 10.084, 11.47], [2.973, 2.084, 6.927], [9.884, 7.82, 9.752], [0.846, 8.879, 5.281], [2.644, 6.298, 12.284], [8.918, 4.305, 6.27], [4.527, 3.297, 14.608], [3.401, 0.569, 24.546], [10.02, 7.567, 23.082], [5.887, 2.318, 22.782], [0.534, 7.664, 18.987], [5.884, 5.817, 22.79], [4.251, 7.564, 20.702], [9.927, 7.568, 20.97], [7.436, 4.376, 20.002], [5.469, 8.362, 12.305], [5.416, 0.421, 13.175], [0.635, 9.315, 22.79], [9.252, 8.712, 18.711], [0.633, 5.818, 22.796], [3.577, 9.74, 16.266], [9.758, 2.791, 18.882], [2.108, 2.318, 24.174], [3.52, 9.389, 20.262], [8.649, 4.066, 24.551], [8.61, 2.323, 22.587], [9.67, 5.393, 15.48], [7.322, 7.367, 20.452], [3.363, 2.324, 22.59], [5.047, 0.569, 16.257], [10.02, 4.067, 23.079], [6.145, 3.86, 18.558], [6.882, 5.275, 17.258], [0.638, 4.243, 19.237], [8.587, 2.478, 20.435], [5.885, 9.316, 22.787], [1.678, 9.133, 19.763], [9.869, 4.14, 21.011], [3.361, 9.315, 22.594], [3.398, 4.067, 24.549], [8.607, 5.816, 22.594], [2.106, 5.816, 24.179], [3.518, 2.379, 20.497], [0.869, 8.016, 17.085], [8.34, 9.15, 20.439], [2.106, 9.316, 24.178], [2.898, 2.238, 17.434], [8.649, 0.57, 24.541], [8.648, 7.567, 24.552], [7.355, 9.316, 24.175], [7.602, 10.438, 16.94], [10.023, 0.568, 23.074], [6.208, 4.066, 24.6], [3.358, 5.816, 22.592], [7.357, 2.318, 24.171], [3.398, 7.566, 24.547], [4.773, 0.568, 23.076], [6.21, 0.569, 24.6], [0.958, 4.066, 24.606], [3.513, 5.624, 20.346], [7.355, 5.816, 24.177], [4.102, 7.881, 16.113], [8.615, 5.913, 20.52], [0.96, 0.568, 24.6], [0.958, 7.569, 24.61], [6.207, 7.568, 24.603], [9.33, 0.566, 20.763], [2.127, 0.646, 16.62], [9.865, 5.829, 18.891], [4.77, 4.067, 23.075], [8.609, 9.313, 22.592], [4.711, 4.005, 20.965], [1.925, 6.138, 19.178], [0.635, 2.319, 22.787], [4.77, 7.565, 23.076], [4.361, 0.587, 20.977], [6.16, 0.655, 18.159], [2.162, 1.642, 19.267], [4.597, 5.264, 18.721], [7.065, 9.281, 14.253], [2.626, 4.112, 12.424], [1.553, 3.682, 17.529], [4.982, 6.38, 12.7], [6.744, 9.842, 19.54], [5.91, 7.543, 18.122], [8.985, 8.079, 15.85], [3.169, 10.09, 14.282], [7.595, 4.176, 15.676], [6.955, 0.888, 15.08], [1.046, 4.31, 13.822], [2.397, 5.892, 16.215], [2.187, 4.004, 20.532], [4.591, 2.362, 18.631], [3.954, 3.36, 16.09], [4.258, 9.8, 18.395], [10.386, 0.496, 17.961], [6.932, 1.994, 19.492]]}, "notes_on_the_results": {"known_limit": "Where our DFT code holds a lanthanide's 4f shell in the core, it uses pslibrary's PAW files with an added f projector. That projector was set by agreement with VASP, so a repeat in VASP isn't wholly independent. "}, "run_times": ["melt and quench of 2 cells with the learned potential PET-MAD, 64 runs (162 atoms): 3,016 to 5,166 s each on 4 vCPUs (AMD EPYC, Intel Xeon).", "r²SCAN relaxation in our DFT code, 126 runs (162 atoms): 286 to 3,027 s each on 16 vCPUs (AMD EPYC, Intel Xeon).", "HSE06 single point in our DFT code, 4 runs (162 atoms): 567 to 840 s each on 16 vCPUs (AMD EPYC)."]}